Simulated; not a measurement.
{"formula": "Pb0.933Zn0.067Te", "space_group": "Fm-3m", "property": "random alloy", "of": {"alloy": "Pb1-xZnxTe", "x": 0.067}, "method": {"name": "r²SCAN+rVV10 on a special quasirandom cell of 60 atoms, at 0 K and without the entropy of mixing; the gap is HSE06's without spin–orbit coupling, from that cell's highest filled level to its lowest empty one", "program": "The DFT code, and icet 4.0 for the arrangement", "known_error": "In our tests on 150 semiconductors to which it gave 1 to 4 eV, HSE06 missed the measured gap by 0.3 eV on average, and was up to about 1 eV too narrow in ionic ones."}, "notes": ["The gap is that of one small arrangement, whose outermost levels may lie on a few atoms, so it can differ in a larger cell.", "In our tests two codes' mixing energies differed by up to 1.3 meV per atom, which here would be 0.04 eV in the interaction parameter.", "Neither end member was found to have moments, and the cell was calculated without spin.", "Spin–orbit coupling is left out, which may narrow the gap.", "The cell holds only 2 Zn atoms, so it is a rough stand-in for a random alloy.", "The distances are means over each shared site's 6 nearest atoms in the structure that is given, and leave out any bond that the cell has formed since.", "The formation energy is relative to fcc Pb, hcp Zn and trigonal Te.", "Our list of phases has no other structure of this formula, so none was compared."], "caution": "Some of these results are doubtful; see the notes after them.", "structure": {"cell": {"a": 6.487}, "sites": [[{"Pb": 0.933, "Zn": 0.067}, "4a", 0, 0, 0], ["Te", "4b", 0.5, 0.5, 0.5]], "relaxed_in": "r²SCAN+rVV10", "starting_structure": "one between the relaxed PbTe and ZnTe, both begun in the structure of PbTe, which is a measured one from the Crystallography Open Database"}, "values": {"band_gap_eV": 1.26, "mixing_energy_meV_per_atom": 7.7, "interaction_parameter_eV_per_shared_site": 0.248, "formation_energy_eV_per_atom": -0.465, "density_g_per_cm3": 7.92, "volume_Å3_per_atom": 34.12, "volume_above_vegards_law_percent": 2.3, "mean_lengths_of_the_given_structures_bonds_Å": {"Pb–Te": 3.25, "Zn–Te": 3.36}}, "ground_state": {"method": "r²SCAN+rVV10", "program": "dft", "energy_above_hull_meV_per_atom": 28}, "notes_on_the_results": {"notes": ["The cell didn't keep the structure that is given, since its atoms moved up to 1.3 Å from their sites, so its values are those of a distorted form.", "By a learned potential, ZnTe would distort in this structure and gain 155 meV per atom. Its energy and volume leave that out, while the alloy's cell was free to distort, so the mixing energy may be too low, and the departure from Vegard's law may be the distortion's.", "Among measured and predicted phases the hull is of PbTe (Fm-3m) and ZnTe (F-43m), and lies 20 meV per atom below the end members in this structure, from which the mixing energy is taken.", "The structure is the supercell's average, in PbTe's symmetry, and the atoms lie up to 1.27 Å from its sites. A learned potential took the relaxation's first steps, and DFT finished it."]}, "run_times": {"this_property": ["r²SCAN+rVV10 single point, 7 runs (2 atoms): from 5 s (5×5×5 k-mesh, spin-polarised) to 10 s (8×8×8 k-mesh) on 4 vCPUs, summing to 48 s.", "r²SCAN+rVV10 single point (60 atoms, 60 k-points): 4.9 min on 16 vCPUs (AMD EPYC).", "r²SCAN+rVV10 relaxation, 3 runs (2 atoms): from 10 s (12×12×12 k-mesh, 5 steps) to 13 s (17×17×17 k-mesh, 4 steps) on 4 vCPUs, summing to 34 s.", "r²SCAN+rVV10 relaxation (60 atoms, 3×3×3 k-mesh, 6 steps): 5.7 min on 16 vCPUs (AMD EPYC).", "r²SCAN+rVV10 single point with band energies, 3 runs (2 atoms): from 6 s (5×5×5 k-mesh, bands at 13 k-points) to 9 s (1,024 k-points, bands at 145 k-points) on 4 vCPUs, summing to 22 s.", "r²SCAN+rVV10 single point with band energies, 2 runs (60 atoms, 8 k-points): 3.1 min (bands at 28 k-points) and 6.0 min (bands at 64 k-points) on 16 vCPUs (AMD EPYC).", "r²SCAN+rVV10+SOC single point with band energies, 2 runs (2 atoms, 5×5×5 k-mesh): 5 s (with a search for the band edges over many further k-points) and 10 s (bands at 9 k-points) on 4 vCPUs (Intel Xeon).", "The learned potential PET-MAD, first guess at the structure, which DFT may not use (2 atoms): 14 s on 4 vCPUs (AMD EPYC).", "The learned potential PET-MAD, relaxations of the shaken end members, with the choice of their supercell (60 atoms): 3.0 min on 4 vCPUs (AMD EPYC).", "icet and the learned potential PET-MAD, search for a special quasirandom structure, and its relaxation to start DFT from (60 atoms): 63 s on 4 vCPUs (AMD EPYC).", "r²SCAN+rVV10 relaxation, unconverged (60 atoms, 3×3×3 k-mesh, 6 steps): 8.3 min on 16 vCPUs (AMD EPYC).", "HSE06 single point with band energies (60 atoms, 4 k-points, bands at 3 k-points): 7.0 min on 32 vCPUs (AMD EPYC).", "Together these used 12 vCPU-hours.", "Of these, the runs added for a random alloy's supercell (methods run: r²SCAN+rVV10, a learned potential, HSE06) used 12 vCPU-hours.", "A calculation may also rest on runs that weren't added for it.", "Its runs, timed or not, include those on its pure end members."]}}